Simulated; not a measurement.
{"formula": "GeSe2", "space_group": "Fdd2", "property": "core-level binding energy in X-ray photoemission", "of": {"line": "Ge 3d5/2"}, "method": {"name": "HSE06 without the valence electrons' spin–orbit coupling, with a core electron taken out of one atom in a supercell of 54 atoms, and the valence electrons relaxed (ΔSCF)", "program": "dft", "known_error": "In our tests without moments, this calculation in HSE06 put 15 measured lines of elements past Ti too low by 0.4 to 2.8 eV, so only differences between one element's crystals should be set against measurements."}, "notes": ["The hole leaves the supercell charged. The DFT code adds 0.29 eV for its periodic images, with the electrons' permittivity of 5.5 to 6.4 that it gives in r²SCAN.", "Counted from the valence band's top, an energy tells as much of that top as of the atom's charge, and a spectrum that is counted from the Fermi level would lie higher.", "The sites of Ge are numbered as the structure lists them, and a value without a site is the mean over its atoms.", "The energies are the calculation's own, with no measured line to set their scale. In the supercell, the DFT code's search for a lower state of the electrons was off. Satellites, vibrations and surfaces are left out.", "The remaining notes are on the crystal's structure and ground state.", "The gap in r²SCAN+rVV10 is typically 20 to 30% too narrow, by our tests."], "caution": "The crystal's structure or ground state is in some doubt; see the notes after the results.", "values": {"binding_energy_from_the_valence_band_top_eV": 29.21, "binding_energy_from_the_valence_band_top_by_site_eV": {"Ge1": 29.22, "Ge2": 29.21}, "counted_from": "the valence band's top"}, "structure": {"cell": {"a": 12.382, "b": 23.671, "c": 7.163}, "sites": [["Ge", "8a", 0, 0, 0], ["Ge", "16b", 0.1235, 0.1383, -0.0163], ["Se", "16b", 0.0484, 0.0746, 0.2051], ["Se", "16b", 0.0579, 0.1288, 0.6748], ["Se", "16b", 0.0866, 0.2306, 0.0891]], "relaxed_in": "r²SCAN+rVV10", "starting_structure": "a calculated one from the Materials Project"}, "ground_state": {"method": "r²SCAN+rVV10", "program": "dft", "energy_above_hull_meV_per_atom": 11, "magnetic_order": "none"}, "notes_on_the_results": {"notes": ["The same calculation in plain r²SCAN gives a mean of 30.39 eV. Part of that difference is the core's own, and alike in all of the element's crystals.", "The remaining notes are on the crystal's structure and ground state.", "The crystal lies 11 meV per atom above another structure of this formula, one from the Materials Project in space group I-42d."]}, "run_times": {"this_property": ["HSE06 single point (18 atoms, 12 k-points): 52 s on 16 vCPUs (AMD EPYC).", "r²SCAN DFPT permittivity and Born charges with their ground state (18 atoms, 48 k-points, further k-points of its own for the field's response): 1.8 min on 16 vCPUs (AMD EPYC).", "pydefect, image-charge correction: 1 s on 4 vCPUs (Intel Xeon).", "HSE06 ΔSCF core-level binding energy from a ground state and a spin-polarised core-hole run, 2 runs (54 atoms, 4 k-points): 31 to 42 min each on 32 vCPUs (Intel Xeon).", "r²SCAN+rVV10 single point (18 atoms, 12 k-points): 19 s on 4 vCPUs (AMD EPYC).", "r²SCAN single point (18 atoms, 12 k-points): 21 s on 4 vCPUs (AMD EPYC).", "r²SCAN ΔSCF core-level binding energy from a ground state and a spin-polarised core-hole run, 2 runs (54 atoms, 4 k-points): 2.5 to 2.9 min each on 16 vCPUs.", "Together these used 41 vCPU-hours."]}}